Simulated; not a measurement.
{"material": "amorphous Zr₉₃Ta₇ oxide", "family": "optical oxide films and glasses", "design": {"base": "Zr", "second": "Ta", "second_percent": 7, "third": null, "third_percent": 0, "fourth": null, "fourth_percent": 0}, "nominal_atomic_percent": {"O": 67.05, "Ta": 2.31, "Zr": 30.64}, "method": "One cell of this glass, which learned potentials quenched from the melt and DFT then relaxed. One cell's values scatter about the glass's. Springs kept the hot anions from pairing. So fast a quench leaves more disorder than a real glass has, and the composition may really crystallise or unmix. VASP then calculated the cells in r²SCAN+rVV10 at one k-point, without spin. A cell counts as relaxed if no force is over 0.15 eV/Å. A learned potential proposes how the ions follow a strain or a field, and directions in which it slides are pinned. That can leave one cell's modulus a fifth too high. The moduli are Voigt's averages, an upper bound. Neighbours are counted within 1.32 times the cation's usual distance to its three nearest anions, and their means are over the cations. The mean bond length averages each kind of bond's median. The formation energy is from the elements' crystals and molecules, whose runs had their own cutoff and k-meshes, with no correction. The electrons' responses are plain r²SCAN's. The spectrum is of independent electrons on a finer mesh, with the empty bands raised by HSE06's shift. Tauc's line is fitted where α is 30,000 to 200,000 per cm, and no gap is given where it ends well below the cells' lowest transitions. The index is at 633 nm, from ε∞ in a finite field, with that spectrum's dispersion.", "check_against_measurements": {"summary": "Against measurements on dense films and bulk glasses of oxides and oxynitrides, this method's mean error, and its root-mean-square error in a change, were: density 1% low and 5% (45 cases); Young's modulus 18% low and 21% (29 cases); index 1% high and 3% (34 cases); dielectric constant κ 3% low and 37% (76 cases); Tauc gap 13% low and 23% (31 cases, and 1 with no value). Over amorphous materials of all sorts, they were 1% high and 2% for 50 bond lengths, and 1% high and 13% for 53 coordination numbers. No formation energy or thermal conductivity was compared.", "properties": {"density": {"bar": "met", "least_change_taken_as_resolved": "12%"}, "Young's modulus": {"bar": "missed, with an error in a change of 21% (23% among films), against a bar of 11% and 64% for predicting no change", "least_change_taken_as_resolved": "26%"}, "refractive index": {"bar": "missed, with an error in a change of 4.1% among films, against a bar of 3.5% and 19% for predicting no change", "least_change_taken_as_resolved": "7%"}, "dielectric constant κ": {"bar": "missed, with an error in a change of 37% (45% among films), against a bar of 15% and 90% for predicting no change", "least_change_taken_as_resolved": "57%"}, "Tauc gap": {"bar": "missed, with an error in a change of 23%, against a bar of 9% and 39% for predicting no change", "least_change_taken_as_resolved": "26%"}, "mean bond length": {"bar": "missed, with an error in a change of 2.7% among films, against a bar of 2% and 22% for predicting no change", "least_change_taken_as_resolved": "4%"}, "mean coordination number": {"bar": "missed, with an error in a change of 13% (15% among films), against a bar of 10% and 69% for predicting no change", "least_change_taken_as_resolved": "17%"}}}, "known_limit": "In the comparison with measurements, five of nine films with much La or Zr had a calculated κ of 1.6 to 1.8 times the measured one, though two of LaLuO₃ had a third too little. So a rise in κ that comes from adding either may not be real.", "atoms_in_the_cell": {"O": 67, "Ta": 2, "Zr": 31}, "density_g_per_cm3": 5.465, "youngs_modulus_gpa": 116.933, "mean_coordination": 6.333, "mean_bond_length_angstrom": 2.121, "formation_energy_ev_per_atom": -3.584, "bulk_modulus_gpa": 119.169, "shear_modulus_gpa": 43.747, "failures": [], "structure_from_the_learned_potential": {"cubic_cell_side_angstrom": 10.89, "positions_angstrom": {"O": [[5.862, 4.479, 0.194], [9.99, 3.368, 7.085], [2.918, 1.015, 1.147], [2.81, 5.956, 3.932], [9.969, 9.137, 3.49], [7.854, 2.083, 10.066], [1.105, 2.533, 8.872], [10.453, 3.222, 3.965], [9.2, 5.029, 9.241], [0.214, 0.96, 6.086], [6.862, 0.66, 3.715], [5.719, 1.973, 5.653], [2.288, 6.976, 6.415], [4.0, 1.636, 3.273], [2.626, 10.882, 4.783], [7.718, 10.39, 9.83], [1.458, 7.732, 10.04], [6.236, 8.059, 10.265], [3.777, 5.171, 9.361], [10.427, 5.206, 2.073], [7.196, 4.093, 7.622], [6.946, 7.389, 6.511], [10.112, 0.187, 8.653], [6.523, 6.241, 8.667], [7.882, 3.121, 4.46], [8.574, 0.955, 1.708], [4.738, 10.555, 5.869], [9.594, 0.696, 4.012], [8.497, 8.072, 8.612], [1.023, 0.569, 3.142], [5.364, 7.032, 2.511], [1.985, 9.366, 1.861], [8.223, 0.744, 6.375], [2.914, 1.518, 7.247], [5.753, 1.787, 1.026], [7.319, 9.13, 1.516], [7.114, 9.304, 4.6], [2.8, 3.506, 4.864], [10.41, 6.253, 7.296], [9.91, 9.264, 0.119], [0.043, 5.855, 4.482], [5.175, 2.435, 8.913], [1.391, 2.954, 1.908], [4.322, 9.638, 2.649], [10.198, 2.693, 0.314], [0.171, 0.505, 0.765], [6.783, 9.944, 7.335], [1.974, 4.53, 7.358], [5.652, 3.826, 2.75], [4.538, 4.012, 7.017], [1.513, 9.684, 6.913], [4.211, 8.425, 7.682], [1.627, 8.549, 4.467], [8.258, 5.295, 5.651], [1.763, 0.026, 9.761], [8.23, 3.94, 1.948], [4.93, 10.413, 10.497], [3.752, 7.646, 0.691], [1.628, 6.662, 1.793], [10.0, 9.01, 6.193], [3.192, 2.858, 10.484], [5.36, 5.516, 5.174], [4.356, 7.979, 4.686], [7.673, 6.292, 3.356], [3.183, 4.76, 1.503], [0.748, 4.912, 10.333], [8.172, 6.309, 0.581]], "Ta": [[6.519, 0.074, 5.578], [2.904, 0.05, 2.744]], "Zr": [[9.608, 4.669, 0.319], [0.433, 7.289, 5.792], [8.29, 5.987, 7.557], [1.444, 4.893, 2.817], [9.198, 0.716, 10.53], [8.849, 9.869, 7.619], [0.357, 10.252, 4.718], [3.156, 7.654, 2.805], [3.146, 3.209, 8.449], [5.268, 8.995, 0.871], [6.457, 3.945, 5.82], [9.555, 2.177, 5.614], [0.158, 4.523, 8.289], [6.517, 5.534, 1.762], [6.274, 7.297, 4.577], [1.385, 1.999, 10.859], [6.113, 1.084, 10.022], [1.05, 9.413, 0.085], [3.237, 9.009, 6.028], [6.031, 8.203, 8.205], [9.16, 4.931, 3.799], [3.677, 1.76, 5.347], [4.016, 2.94, 1.531], [3.298, 5.248, 5.814], [2.491, 6.176, 10.769], [8.346, 10.073, 3.038], [5.727, 4.503, 9.131], [7.034, 2.331, 2.548], [10.502, 1.805, 2.437], [8.236, 8.21, 10.712], [1.203, 0.502, 7.865]]}}, "structure_relaxed_by_dft": {"cubic_cell_side_angstrom": 10.9, "positions_angstrom": {"O": [[5.702, 4.445, 0.367], [9.982, 3.337, 7.145], [2.94, 1.089, 1.167], [2.811, 6.021, 3.938], [10.006, 9.149, 3.48], [7.785, 2.206, 10.117], [1.157, 2.547, 8.875], [10.502, 3.225, 4.0], [9.208, 4.984, 9.262], [0.198, 0.958, 6.101], [6.885, 0.598, 3.666], [5.811, 1.931, 5.556], [2.291, 6.999, 6.416], [4.028, 1.683, 3.304], [2.624, 0.04, 4.777], [7.694, 10.508, 9.79], [1.414, 7.753, 10.141], [6.24, 8.145, 10.236], [4.013, 5.057, 9.125], [10.476, 5.159, 2.098], [7.089, 4.078, 7.546], [7.005, 7.292, 6.51], [10.112, 0.227, 8.675], [6.66, 6.201, 8.797], [7.931, 3.084, 4.424], [8.583, 0.959, 1.688], [4.735, 10.602, 5.882], [9.601, 0.702, 4.008], [8.512, 8.114, 8.62], [1.024, 0.58, 3.124], [5.384, 7.066, 2.527], [1.983, 9.421, 1.868], [8.223, 0.731, 6.374], [2.897, 1.493, 7.218], [5.767, 1.813, 1.031], [7.322, 9.103, 1.508], [7.14, 9.279, 4.584], [2.588, 3.589, 4.665], [10.425, 6.227, 7.31], [9.861, 9.31, 0.131], [0.053, 5.864, 4.51], [5.195, 2.454, 8.875], [1.347, 2.959, 1.898], [4.32, 9.681, 2.646], [10.206, 2.708, 0.27], [0.151, 0.541, 0.757], [6.797, 9.884, 7.287], [1.993, 4.539, 7.359], [5.698, 3.829, 2.887], [4.364, 3.637, 6.588], [1.527, 9.704, 6.943], [4.271, 8.404, 7.65], [1.638, 8.576, 4.474], [8.334, 5.188, 5.659], [1.764, 0.045, 9.783], [8.24, 3.939, 1.941], [4.907, 10.461, 10.597], [3.747, 7.633, 0.72], [1.6, 6.659, 1.825], [10.028, 9.039, 6.201], [3.206, 2.937, 10.495], [5.321, 5.57, 5.263], [4.342, 8.039, 4.672], [7.652, 6.257, 3.443], [3.153, 4.771, 1.564], [0.756, 4.919, 10.342], [8.151, 6.299, 0.61]], "Ta": [[6.525, 0.053, 5.557], [2.93, 0.108, 2.777]], "Zr": [[9.616, 4.677, 0.348], [0.426, 7.312, 5.83], [8.318, 5.909, 7.545], [1.457, 4.798, 2.957], [9.185, 0.825, 10.509], [8.862, 9.902, 7.62], [0.372, 10.282, 4.71], [3.098, 7.718, 2.84], [3.213, 3.211, 8.426], [5.264, 8.977, 0.899], [6.444, 3.928, 5.71], [9.562, 2.179, 5.626], [0.185, 4.493, 8.307], [6.521, 5.532, 1.839], [6.243, 7.34, 4.581], [1.417, 2.024, 10.868], [6.092, 1.062, 10.024], [0.998, 9.476, 0.122], [3.247, 9.053, 6.054], [6.088, 8.132, 8.18], [9.196, 4.914, 3.803], [3.705, 1.913, 5.373], [4.059, 2.989, 1.533], [3.256, 5.247, 5.761], [2.407, 6.199, 0.013], [8.37, 10.061, 3.006], [5.893, 4.433, 9.291], [7.051, 2.298, 2.555], [10.515, 1.803, 2.432], [8.233, 8.193, 10.708], [1.205, 0.523, 7.879]]}}, "run_times": ["melt and quench on the learned potential PET-MAD-S 1.6 (with VASP's single points, to correct its pressure), 6 runs (97 to 101 atoms): 5,037 to 8,434 s each on 4 vCPUs (AMD EPYC).", "r²SCAN+rVV10 relaxation in VASP, 6 runs (97 to 101 atoms): 297 to 1,126 s each on 16 vCPUs (AMD EPYC, Intel Xeon).", "r²SCAN response to a field in VASP, 4 runs (97 to 100 atoms): 1,077 to 2,203 s each on 16 vCPUs (AMD EPYC, Intel Xeon).", "r²SCAN+rVV10 force constants in VASP, 4 runs (97 to 100 atoms): 565 to 849 s each on 16 vCPUs (AMD EPYC).", "r²SCAN+rVV10 elastic constants in VASP, 6 runs (97 to 101 atoms): 706 to 1,399 s each on 16 vCPUs (AMD EPYC, Intel Xeon).", "HSE06 levels in VASP, 4 runs (97 to 100 atoms): 235 to 419 s each on 16 vCPUs (AMD EPYC).", "r²SCAN optical spectrum in VASP, 4 runs (97 to 100 atoms): 890 to 1,074 s each on 16 vCPUs (AMD EPYC, Intel Xeon)."]}